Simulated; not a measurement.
{"formula": "SiO2", "space_group": "I-42d", "property": "relaxed structure and formation energy", "method": {"name": "r²SCAN", "program": "dft", "known_error": "On oxides and halides in our tests, it missed measured formation enthalpies by 0.07 eV per atom and volumes by 1% on average. Its competing phases and elements may have used one too. Put on one zero, their energies agreed within 0.13 meV per atom in nine of ten, but about one magnetic run in fifty ended in another state."}, "notes": ["A learned potential took the relaxation's first steps, and DFT finished it. No distortion of lower symmetry was looked for, except any that an order of spins or orbitals brings, so the crystal may be unstable against one.", "The hull is built from a list of measured and predicted phases of these elements, in the same method. Most of those were relaxed by a learned potential and then loosely by DFT, which in a few left the potential's cell as it was.", "The formation energy is relative to diamond Si and O₂ molecules.", "A real form can lie above another if it is made at high pressure or temperature. DFT can also misrank two forms, as r²SCAN puts rutile above anatase, and hcp Co above bcc.", "The gap in r²SCAN is typically 20 to 30% too narrow, by our tests."], "values": {"formation_energy_eV_per_atom": -3.015, "energy_above_hull_meV_per_atom": 6, "cohesive_energy_eV_per_atom": 6.47, "band_gap_eV": 6.55, "gap_is_direct": true, "least_direct_gap_eV": 6.55, "density_g_per_cm3": 2.23, "volume_Å3_per_atom": 14.94, "magnetic_order": "none", "dimensions_of_bonding": 3, "is_polar": false, "nearest_neighbours_Å": {"Si–O": 1.61}, "neighbours": {"Si": "4 O at 1.61 Å [SiO₄ tetrahedron]", "O": "2 Si at 1.61 Å (145° apart)"}, "shortest_distances_of_other_pairs_Å": {"Si–Si": 3.08}, "lowest_mixture_of_other_formulas": [{"formula": "Si6O13", "space_group": "C2/m", "share_of_atoms": 0.745, "formation_energy_eV_per_atom": -2.693, "structure_is_from": "the Materials Project"}, {"formula": "Si5O8", "space_group": "P1", "share_of_atoms": 0.255, "formation_energy_eV_per_atom": -2.453, "structure_is_from": "the Materials Project"}], "energy_above_that_mixture_meV_per_atom": -384}, "measured": ["Measured on SiO2 (phase not stated): band gap 9.0 eV (indirect).", "Measured on SiO2 (quartz, P3121): band gap 9.0 eV (approximate).", "Measured on SiO2 (α-quartz, P3121): band gap 8.9 eV.", "Measured on SiO2 (phase not stated): cohesive energy 1864.9 kJ/mol, or 6.4428 eV per atom (standard enthalpy of atomization).", "Measured on SiO2 (quartz, P3121): cohesive energy 1851 kJ/mol (0 K).", "Measured on SiO2 (phase not stated): cohesive energy 433 kcal/mol.", "Measured on SiO2 (α tridymite, C2/c): density 2270 kg/m³, or 2.27 g/cm³.", "Measured on SiO2 (amorphous, fused quartz): density 2200 kg/m³, or 2.2 g/cm³ (298 K).", "Measured on SiO2 (α-tridymite): density 2.26 g/cm³.", "Measured on SiO2 (amorphous): formation enthalpy -903.49 kJ/mol (298.15 K).", "Measured on SiO2 (phase not stated): formation enthalpy -217.7 kcal/mol, or -3.147 eV/atom (298 K, crystalline).", "Measured on SiO2 (alpha quartz, P3121): formation enthalpy -910.7 kJ/mol, or -3.146 eV/atom (single crystal, 298.15 K).", "Measured on SiO2 (P42/mnm): optical gap 8.75 eV (single crystal, 290 K, optical absorption threshold).", "Measured on SiO2 (P3121): volume 12.62 Å³/atom (diffraction).", "Measured on SiO2 (P3221): volume 12.58 Å³/atom (298 K, diffraction).", "Measured on SiO2 (P3121): volume 12.56 Å³/atom (diffraction)."], "structure": {"cell": {"a": 4.951, "c": 7.315}, "sites": [["Si", "4a", 0, 0, 0], ["O", "8d", 0.0972, 0.25, 0.125]], "relaxed_in": "r²SCAN", "before_relaxation": {"source": "a calculated one from the Materials Project", "space_group": "I-42d", "cell": {"a": 4.955, "c": 7.311}, "sites": [["Si", "4a", 0, 0, 0], ["O", "8d", 0.0968, 0.25, 0.125]]}}, "notes_on_the_results": {"notes": ["Through its 4 O, Si shares corners with 4 Si (Si–O–Si 145°).", "The crystal lies 6 meV per atom above another structure of this formula, a measured one (COD 9005017) in space group P3_221. That structure has a formation energy of −3.021 eV per atom and 12.6 Å³ per atom, and is listed with 9 atoms in its primitive cell. On its own mesh of k-points, that structure's gap is 6.6 eV in r²SCAN.", "The relaxed crystal is itself among the listed phases, one from the Materials Project, and the Materials Project or the COD lists a sample in its space group.", "No moments survive from a start with parallel spins.", "The band gap is direct, at Γ."]}, "run_times": {"relaxation_and_ground_state": ["r²SCAN single point, 2 runs (6 atoms): 6 s (5×5×5 k-mesh, spin-polarised) and 6 s (432 k-points) on 4 vCPUs (AMD EPYC).", "r²SCAN relaxation (6 atoms, 5×5×5 k-mesh, 4 steps): 5 s on 4 vCPUs (AMD EPYC).", "r²SCAN single point with band energies, 2 runs (6 atoms, 5×5×5 k-mesh): 4 s (bands at 3 k-points) and 6 s (bands at 70 k-points) on 4 vCPUs (AMD EPYC).", "Together these used 1.8 vCPU-minutes."]}}